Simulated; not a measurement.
{"formula": "La4AlSbN", "space_group": "Cmcm", "property": "orbital make-up of the electronic states", "method": {"name": "r²SCAN+rVV10, with Löwdin's projections of the states", "program": "our DFT code", "known_error": "In our tests on 61 crystals, our DFT code and VASP agreed within 0.05 eV on a centre and 1 point on a share nine times in ten, but another choice of orbitals often changes a share by 10 to 60% of itself, and typically moves a centre by 0.1 eV, or by 0.3 for an early metal's d and 0.7 for a metal's p."}, "notes": ["Our DFT code projects the states on free atoms' orbitals, made orthogonal by Löwdin's method, and our own script averages over energy, so counts and shares are approximate.", "A shell's centre is the mean energy of the middle 80% of its filled states, over all its element's atoms, and its marks are the means around their 10% and 90% points. Its count includes its share of the bonds, so a formally empty shell has one too.", "What a shell has below the lowest energy that is counted, as in the 2s bands of N, O and F, is left out, so its count can be short.", "Energies are from the Fermi level, and states are counted down to −12 eV, or −17 for Sb 5s. A shell may have gaps between its marks, so its centre is a mean and needn't be a level. Weight in a distant band can pull a mark far out, and the centre too.", "Densities of states are of both spins, and are converged to about 5%, except beside narrow peaks and in dips. Those at the Fermi level are averaged over about 0.1 eV, so beside a steep edge they take in its tail.", "The rest of the states lies in shells that aren't named, such as most elements' outer s, or in no orbital, as between the atoms. Most metals' empty p shells aren't projected on, so their neighbours' counts and shares take in part of that weight.", "The d shell of La is wide enough to take in part of the neighbours' states, so its weight in the filled states and at the Fermi level can be too high.", "The f shell of La is empty in the free atom, so its count is mixed in from other states, and its weight in the filled states and at the Fermi level depends much on the projection.", "These states are calculated without spin–orbit coupling, which would split Sb 5p."], "caution": "The crystal's structure or ground state is in some doubt; see the notes after the results.", "values": {"filled_shells": {"La 5d": {"electrons_per_atom": 1.9, "centre_eV": -2.04, "lower_mark_eV": -4.7, "upper_mark_eV": -0.3}, "La 4f": {"electrons_per_atom": 0.2, "centre_eV": -1.9, "lower_mark_eV": -3.7, "upper_mark_eV": -0.2}, "Al 3p": {"electrons_per_atom": 2.2, "centre_eV": -1.08, "lower_mark_eV": -2.0, "upper_mark_eV": -0.4}, "Sb 5s": {"electrons_per_atom": 1.5, "centre_eV": -9.32, "lower_mark_eV": -9.6, "upper_mark_eV": -9.1}, "Sb 5p": {"electrons_per_atom": 3.7, "centre_eV": -2.59, "lower_mark_eV": -3.3, "upper_mark_eV": -1.8}, "N 2p": {"electrons_per_atom": 3.9, "centre_eV": -3.15, "lower_mark_eV": -4.1, "upper_mark_eV": -1.9}}, "states_at_the_fermi_level_per_eV_per_atom": 0.7, "mean_states_per_eV_per_atom_in_ranges_from_the_fermi_level": {"−1.5 to 0 eV": 0.59, "−0.3 to 0 eV": 0.55, "0 to 0.3 eV": 0.84, "0 to 1.5 eV": 1.19}, "shares_at_the_fermi_level_percent": {"La 5d": 69, "Al 3p": 13, "La 4f": 9, "Sb 5p": 2, "N 2p": 1, "the rest": 6}, "states_at_the_fermi_level_per_eV_per_atom_of_its_element": {"La 5d": 0.85, "La 4f": 0.11, "Al 3p": 0.65, "Sb 5s": 0.009, "Sb 5p": 0.093, "N 2p": 0.064}}, "structure": {"cell": {"a": 6.984, "b": 16.699, "c": 7.002}, "sites": [["La", "4c", 0, 0.0815, 0.25], ["La", "4c", 0, 0.4148, 0.25], ["La", "8d", 0.25, 0.25, 0], ["Al", "4c", 0, 0.8859, 0.25], ["Sb", "4c", 0, 0.6091, 0.25], ["N", "4c", 0, 0.2366, 0.25]], "relaxed_in": "r²SCAN+rVV10", "starting_structure": "a calculated one from the Alexandria database"}, "ground_state": {"method": "r²SCAN+rVV10", "program": "our DFT code", "energy_above_hull_meV_per_atom": 100, "magnetic_order": "ferromagnetic", "kind_of_order_is_decided_in_this_method": false}, "notes_on_the_results": {"notes": ["Within 1.5 eV of the Fermi level the density of states, per eV and atom and averaged over about 0.1 eV, is highest (3.11) at the upper end of that range. Within 1.5 eV of the Fermi level it is lowest (0.37) at −0.45 eV.", "The remaining notes are on the crystal's structure and ground state.", "Started from a learned potential's guess instead, DFT relaxes the crystal into another form, with space group Cmcm and 29.37 Å³ per atom, which is 8 meV per atom lower, and which the energy above the hull doesn't count.", "The magnetic order is undecided, since a rougher run with opposed spins, which are slight within the atomic spheres, ended near or below parallel spins and wasn't followed up. DFT often gives a metal weak moments that the real one lacks, so this one's may not be real."]}, "run_times": {"this_property": ["Our DFT code, r²SCAN+rVV10 single point with density of states, 2 runs (14 atoms, 10×10×10 k-mesh for the density of states, spin-polarised): 2.6 min (648 k-points) and 4.7 min (180 k-points) on 16 vCPUs."]}}